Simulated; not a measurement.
{"formula": "FeRhNbO6", "space_group": "P4_2nm", "property": "band gap", "method": {"name": "HSE06, without phonons or spin–orbit coupling", "program": "dft", "known_error": "In our tests on 44 magnetic insulators of 3d metals, HSE06 missed the measured gap, mostly an edge of absorption, by 0.7 eV on average, and was usually too wide."}, "notes": ["Whether the gap is direct is judged in the zone of the magnetic cell, which is twice as large as the crystal's primitive cell and folds its bands.", "An atomic sphere holds only a third to three quarters of a 4d or 5d ion's spin.", "The remaining notes are on the crystal's structure and ground state.", "r²SCAN+U can choose the wrong magnetic order, or give one to a crystal that really has none."], "caution": "Some of these results are doubtful; see the notes after them.", "values": {"band_gap_eV": 1.35, "gap_type": "indirect", "least_direct_gap_eV": 1.55, "sizes_of_the_largest_moments_within_atomic_spheres_μB": {"Fe": 4.03, "Rh": 0.55}}, "structure": {"cell": {"a": 4.637, "c": 9.157}, "sites": [["Fe", "2a", 0, 0, 0], ["Rh", "2a", 0, 0, 0.3327], ["Nb", "2a", 0, 0, 0.6627], ["O", "4c", 0.1971, 0.1971, 0.1688], ["O", "4c", 0.1974, 0.1974, 0.502], ["O", "4c", 0.201, 0.201, 0.8291]], "relaxed_in": "r²SCAN+U (U = 2.5 eV on Fe)", "starting_structure": "a calculated one from the Alexandria database"}, "ground_state": {"method": "r²SCAN+U", "program": "dft", "energy_above_hull_meV_per_atom": 88, "band_gap_eV": 0.08, "magnetic_order": "antiferromagnetic", "kind_of_order_is_decided_in_this_method": false}, "notes_on_the_results": {"notes": ["HSE06 can hold up moments and open a false gap in a compound of a 4d or 5d metal that is really a metal, as many ruthenates and molybdates are.", "The remaining notes are on the crystal's structure and ground state.", "The magnetic order is undecided, since the lowest states are too close to rank with confidence.", "The ground state leaves out spin–orbit coupling, which is strong on Rh, and can change or remove the moments, and with them the order and any gap."]}, "run_times": {"this_property": ["HSE06 single point with band energies, 2 runs (36 atoms, 32 k-points, spin-polarised): 1.8 min (bands at 3 k-points) and 2.2 min (bands at 4 k-points) on 32 vCPUs (AMD EPYC)."]}}